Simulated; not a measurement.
{"formula": "V2C", "space_group": "Pbcn", "property": "orbital make-up of the electronic states", "method": {"name": "r²SCAN, with Löwdin's projections of the states", "program": "our DFT code", "known_error": "In our tests on 61 crystals, our DFT code and VASP agreed within 0.05 eV on a centre and 1 point on a share nine times in ten, but another choice of orbitals often changes a share by 10 to 60% of itself, and typically moves a centre by 0.1 eV, or by 0.3 for an early metal's d and 0.7 for a metal's p."}, "notes": ["Our DFT code projects the states on free atoms' orbitals, made orthogonal by Löwdin's method, and our own script averages over energy, so counts and shares are approximate.", "A shell's centre is the mean energy of the middle 80% of its filled states, over all its element's atoms, and its marks are the means around their 10% and 90% points. Its count includes its share of the bonds, so a formally empty shell has one too.", "Energies are from the Fermi level, and states are counted down to −17 eV. A shell may have gaps between its marks, so its centre is a mean and needn't be a level. Weight in a distant band can pull a mark far out, and the centre too.", "Densities of states are of both spins, and are converged to about 5%, except beside narrow peaks and in dips. Those at the Fermi level are averaged over about 0.1 eV, so beside a steep edge they take in its tail.", "The rest of the states lies in shells that aren't named, such as most elements' outer s, or in no orbital, as between the atoms. Most metals' empty p shells aren't projected on, so their neighbours' counts and shares take in part of that weight.", "The remaining notes are on the crystal's structure and ground state.", "A real form can lie above another if it is made at high pressure or temperature. DFT can also misrank two forms, as r²SCAN puts rutile above anatase, and hcp Co above bcc."], "caution": "The crystal's structure or ground state is in some doubt; see the notes after the results.", "structure": {"cell": {"a": 4.511, "b": 5.738, "c": 5.002}, "sites": [["V", "8d", 0.2427, 0.1169, 0.0757], ["C", "4c", 0, 0.3746, 0.25]], "relaxed_in": "r²SCAN", "starting_structure": "a measured one from the Crystallography Open Database"}, "values": {"filled_shells": {"V 3d": {"electrons_per_atom": 3.9, "centre_eV": -2.08, "lower_mark_eV": -5.8, "upper_mark_eV": -0.4}, "C 2p": {"electrons_per_atom": 3.4, "centre_eV": -4.24, "lower_mark_eV": -5.7, "upper_mark_eV": -2.7}}, "states_at_the_fermi_level_per_eV_per_atom": 0.46, "mean_states_per_eV_per_atom_in_ranges_from_the_fermi_level": {"−1.5 to 0 eV": 0.86, "−0.3 to 0 eV": 0.68, "0 to 0.3 eV": 0.34, "0 to 1.5 eV": 0.62}, "shares_at_the_fermi_level_percent": {"V 3d": 93, "C 2p": 3, "the rest": 4}, "states_at_the_fermi_level_per_eV_per_atom_of_its_element": {"V 3d": 0.64, "C 2p": 0.036}}, "ground_state": {"method": "r²SCAN", "program": "our DFT code", "energy_above_hull_meV_per_atom": 9, "magnetic_order": "none"}, "notes_on_the_results": {"notes": ["Within 1.5 eV of the Fermi level the density of states, per eV and atom and averaged over about 0.1 eV, is highest (1.17) at −0.40 eV. It stays above half of that from −2.08 to −0.08 eV. Within 1.5 eV of the Fermi level it is lowest (0.33) at +0.15 eV.", "The remaining notes are on the crystal's structure and ground state.", "The crystal lies 9 meV per atom above another structure of this formula, one built by analogy with a form of Nb₂C, in space group Pnma."]}, "run_times": {"this_property": ["Our DFT code, r²SCAN single point with density of states (12 atoms, 336 k-points, 2,340-point k-mesh for the density of states): 14 s on 16 vCPUs (AMD EPYC)."]}}